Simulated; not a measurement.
{"material": "amorphous B₀.₈Mg₀.₂O₁.₂N₀.₁₃ on GaN", "family": "amorphous insulators on GaN and silicon carbide", "design": {"channel": "GaN", "host": "B", "guest": "Mg", "share": 0.2, "nitrogen": 0.1}, "what": "one periodic stack of amorphous B₀.₈Mg₀.₂O₁.₂N₀.₁₃ and GaN(0001), with two interfaces", "formula": "Ga120Mg12B49H18N129O81", "method": "Quenched from the melt with the learned potential PET-MAD, and partly relaxed in r²SCAN with the channel's inner planes held. The barriers use this stack's line-up, HSE06 edges for the channel, and dielectric-dependent PBE0 edges for the vibrating glass. The channel is two mirrored halves, whose backs are capped with hydrogen and face each other across a gap.", "check_against_measurements": {"summary": "Barriers for holes were compared with 18 photoemission values from three groups, mostly of simple oxides on GaN. A change of insulator within one group's values was 0.63 eV off, against 1.03 eV for predicting no change, but among the metal oxides alone it was hardly better than predicting no change. Barriers for electrons failed the same check (1.6 eV off, no better than no change), and oxynitrides, the interface's own dipole and the other properties are unchecked.", "properties": {"barrier for holes": {"bar": "missed, with an error in a change of 0.63 eV, where 0.5 was allowed and predicting no change gives 1.03", "least_change_taken_as_resolved": "0.65 eV"}}, "failed": {"barrier for electrons": "an error in a change of 1.63 eV, against a bar of 0.50 and 1.60 for predicting no change"}}, "known_limit": "Against 12 measured cases on GaN and SiC, ten of this method's conduction edges were within about 0.8 eV, as often high as low. MgO's was about 3 eV too low, and that of an oxide of Al and Ti 1.5 eV too high. So a change in the barrier for electrons between insulators was no better than predicting none.", "caveats": ["By our own rule, a cell is partly crystallised if its cations' strongest Bragg peak is over half a perfect crystal's. Glassy ones have 0.15 to 0.4 of it, and some lie between.", "The hybrid's gaps of these glasses can miss those of real films by about 2 eV either way. Silica's is 9.9 eV against a measured 8.9 (Afanas'ev and Stesmans, 2000), and MgO's barriers on GaN are 2.3 eV for holes and 0.1 for electrons, against a measured 1.2 and 2.8 (Supardan and colleagues, 2019)."], "quench_ps": 13.8, "partly_crystallised": false, "strongest_bragg_peak_of_the_cations": 0.111, "barriers_ev": {"electrons": 4.738, "holes": 0.343}, "r2scan_gap_at_one_k_point_ev": 0.139, "largest_force_left_ev_angstrom": 0.176, "structure_from_learned_potential": {"lattice_angstrom": [[9.567, 5.524, 0.0], [-9.567, 5.524, 0.0], [0.0, 0.0, 49.273]], "sites_fractional": [["Ga", 0.9992, 0.4998, 0.5687], ["Ga", 0.1581, 0.8327, 0.5679], ["Ga", 0.0014, 0.0047, 0.5688], ["Ga", 0.1629, 0.3388, 0.5709], ["Ga", 0.3369, 0.6793, 0.5693], ["Ga", 0.3353, 0.1652, 0.5672], ["Ga", 0.4951, 0.4982, 0.5684], ["Ga", 0.668, 0.835, 0.5672], ["Ga", 0.4894, 0.9809, 0.57], ["Ga", 0.6648, 0.3363, 0.5689], ["Ga", 0.8327, 0.6735, 0.5716], ["Ga", 0.8289, 0.1672, 0.5698], ["N", 0.1654, 0.669, 0.5564], ["N", 0.3322, 0.9962, 0.5567], ["N", 0.1703, 0.1741, 0.5578], ["N", 0.3291, 0.5055, 0.5579], ["N", 0.5036, 0.833, 0.5529], ["N", 0.498, 0.3324, 0.5544], ["N", 0.6636, 0.6637, 0.5567], ["N", 0.8358, 0.0052, 0.5568], ["N", 0.6567, 0.1604, 0.5589], ["N", 0.8332, 0.5039, 0.5576], ["N", 0.9957, 0.8369, 0.5545], ["N", 0.9948, 0.3302, 0.556], ["Ga", 0.1669, 0.667, 0.5167], ["Ga", 0.3336, 0.9991, 0.5166], ["Ga", 0.1669, 0.168, 0.517], ["Ga", 0.3327, 0.5011, 0.5173], ["Ga", 0.5003, 0.8334, 0.515], ["Ga", 0.5002, 0.3335, 0.5158], ["Ga", 0.667, 0.666, 0.5169], ["Ga", 0.834, 0.0009, 0.5167], ["Ga", 0.665, 0.1654, 0.5175], ["Ga", 0.8337, 0.5015, 0.5173], ["Ga", 0.9989, 0.8333, 0.5161], ["Ga", 0.9994, 0.3327, 0.5166], ["N", 0.0, 0.5, 0.5037], ["N", 0.1667, 0.8333, 0.5037], ["N", 0.0, 0.0, 0.5037], ["N", 0.1667, 0.3333, 0.5037], ["N", 0.3333, 0.6667, 0.5037], ["N", 0.3333, 0.1667, 0.5037], ["N", 0.5, 0.5, 0.5037], ["N", 0.6667, 0.8333, 0.5037], ["N", 0.5, 0.0, 0.5037], ["N", 0.6667, 0.3333, 0.5037], ["N", 0.8333, 0.6667, 0.5037], ["N", 0.8333, 0.1667, 0.5037], ["Ga", 0.0, 0.5, 0.464], ["Ga", 0.1667, 0.8333, 0.464], ["Ga", 0.0, 0.0, 0.464], ["Ga", 0.1667, 0.3333, 0.464], ["Ga", 0.3333, 0.6667, 0.464], ["Ga", 0.3333, 0.1667, 0.464], ["Ga", 0.5, 0.5, 0.464], ["Ga", 0.6667, 0.8333, 0.464], ["Ga", 0.5, 0.0, 0.464], ["Ga", 0.6667, 0.3333, 0.464], ["Ga", 0.8333, 0.6667, 0.464], ["Ga", 0.8333, 0.1667, 0.464], ["N", 0.1667, 0.6667, 0.451], ["N", 0.3333, 1.0, 0.451], ["N", 0.1667, 0.1667, 0.451], ["N", 0.3333, 0.5, 0.451], ["N", 0.5, 0.8333, 0.451], ["N", 0.5, 0.3333, 0.451], ["N", 0.6667, 0.6667, 0.451], ["N", 0.8333, 1.0, 0.451], ["N", 0.6667, 0.1667, 0.451], ["N", 0.8333, 0.5, 0.451], ["N", 0.0, 0.8333, 0.451], ["N", 1.0, 0.3333, 0.451], ["Ga", 0.1667, 0.6667, 0.4113], ["Ga", 0.3333, 1.0, 0.4113], ["Ga", 0.1667, 0.1667, 0.4113], ["Ga", 0.3333, 0.5, 0.4113], ["Ga", 0.5, 0.8333, 0.4113], ["Ga", 0.5, 0.3333, 0.4113], ["Ga", 0.6667, 0.6667, 0.4113], ["Ga", 0.8333, 1.0, 0.4113], ["Ga", 0.6667, 0.1667, 0.4113], ["Ga", 0.8333, 0.5, 0.4113], ["Ga", 0.0, 0.8333, 0.4113], ["Ga", 1.0, 0.3333, 0.4113], ["N", 0.0, 0.5, 0.3983], ["N", 0.1667, 0.8333, 0.3983], ["N", 0.0, 0.0, 0.3983], ["N", 0.1667, 0.3333, 0.3983], ["N", 0.3333, 0.6667, 0.3983], ["N", 0.3333, 0.1667, 0.3983], ["N", 0.5, 0.5, 0.3983], ["N", 0.6667, 0.8333, 0.3983], ["N", 0.5, 0.0, 0.3983], ["N", 0.6667, 0.3333, 0.3983], ["N", 0.8333, 0.6667, 0.3983], ["N", 0.8333, 0.1667, 0.3983], ["Ga", 0.0, 0.5, 0.3586], ["Ga", 0.1667, 0.8333, 0.3586], ["Ga", 0.0, 0.0, 0.3586], ["Ga", 0.1667, 0.3333, 0.3586], ["Ga", 0.3333, 0.6667, 0.3586], ["Ga", 0.3333, 0.1667, 0.3586], ["Ga", 0.5, 0.5, 0.3586], ["Ga", 0.6667, 0.8333, 0.3586], ["Ga", 0.5, 0.0, 0.3586], ["Ga", 0.6667, 0.3333, 0.3586], ["Ga", 0.8333, 0.6667, 0.3586], ["Ga", 0.8333, 0.1667, 0.3586], ["N", 0.1667, 0.6667, 0.3456], ["N", 0.3333, 1.0, 0.3456], ["N", 0.1667, 0.1667, 0.3456], ["N", 0.3333, 0.5, 0.3456], ["N", 0.5, 0.8333, 0.3456], ["N", 0.5, 0.3333, 0.3456], ["N", 0.6667, 0.6667, 0.3456], ["N", 0.8333, 1.0, 0.3456], ["N", 0.6667, 0.1667, 0.3456], ["N", 0.8333, 0.5, 0.3456], ["N", 0.0, 0.8333, 0.3456], ["N", 1.0, 0.3333, 0.3456], ["H", 0.3333, 1.0, 0.3249], ["H", 0.1667, 0.1667, 0.3249], ["H", 0.3333, 0.5, 0.3249], ["H", 0.5, 0.8333, 0.3249], ["H", 0.6667, 0.6667, 0.3249], ["H", 0.6667, 0.1667, 0.3249], ["H", 0.8333, 0.5, 0.3249], ["H", 0.0, 0.8333, 0.3249], ["H", 1.0, 0.3333, 0.3249], ["Ga", 0.0023, 0.4966, 0.001], ["Ga", 0.1693, 0.8325, 0.0016], ["Ga", 0.0012, 0.9993, 0.0011], ["Ga", 0.1715, 0.3359, 0.9988], ["Ga", 0.3381, 0.6648, 0.0004], ["Ga", 0.3346, 0.1631, 0.9997], ["Ga", 0.5015, 0.493, 0.9979], ["Ga", 0.6678, 0.8329, 0.0073], ["Ga", 0.4964, 0.9987, 0.9996], ["Ga", 0.6708, 0.3348, 0.0023], ["Ga", 0.8377, 0.667, 0.0024], ["Ga", 0.8388, 0.162, 0.9986], ["N", 0.1698, 0.6649, 0.0126], ["N", 0.3335, 0.9996, 0.015], ["N", 0.1682, 0.167, 0.012], ["N", 0.3415, 0.4993, 0.0134], ["N", 0.5018, 0.8349, 0.0131], ["N", 0.501, 0.3295, 0.013], ["N", 0.6667, 0.6633, 0.0118], ["N", 0.8349, 0.9974, 0.0149], ["N", 0.6702, 0.1646, 0.0108], ["N", 0.8361, 0.5001, 0.0151], ["N", 0.002, 0.8335, 0.0137], ["N", 0.0009, 0.3295, 0.0127], ["Ga", 0.1669, 0.6664, 0.0527], ["Ga", 0.3334, 0.0007, 0.0535], ["Ga", 0.1677, 0.1677, 0.0522], ["Ga", 0.3344, 0.4993, 0.0525], ["Ga", 0.4981, 0.8336, 0.0535], ["Ga", 0.4993, 0.3326, 0.0527], ["Ga", 0.6658, 0.6639, 0.0533], ["Ga", 0.8352, 0.0017, 0.0541], ["Ga", 0.6673, 0.1659, 0.0521], ["Ga", 0.8341, 0.4997, 0.0539], ["Ga", 0.0009, 0.8339, 0.0533], ["Ga", 0.0004, 0.3327, 0.0524], ["N", 0.0, 0.5, 0.0657], ["N", 0.1667, 0.8333, 0.0657], ["N", 0.0, 0.0, 0.0657], ["N", 0.1667, 0.3333, 0.0657], ["N", 0.3333, 0.6667, 0.0657], ["N", 0.3333, 0.1667, 0.0657], ["N", 0.5, 0.5, 0.0657], ["N", 0.6667, 0.8333, 0.0657], ["N", 0.5, 0.0, 0.0657], ["N", 0.6667, 0.3333, 0.0657], ["N", 0.8333, 0.6667, 0.0657], ["N", 0.8333, 0.1667, 0.0657], ["Ga", 0.0, 0.5, 0.1054], ["Ga", 0.1667, 0.8333, 0.1054], ["Ga", 0.0, 0.0, 0.1054], ["Ga", 0.1667, 0.3333, 0.1054], ["Ga", 0.3333, 0.6667, 0.1054], ["Ga", 0.3333, 0.1667, 0.1054], ["Ga", 0.5, 0.5, 0.1054], ["Ga", 0.6667, 0.8333, 0.1054], ["Ga", 0.5, 0.0, 0.1054], ["Ga", 0.6667, 0.3333, 0.1054], ["Ga", 0.8333, 0.6667, 0.1054], ["Ga", 0.8333, 0.1667, 0.1054], ["N", 0.1667, 0.6667, 0.1184], ["N", 0.3333, 1.0, 0.1184], ["N", 0.1667, 0.1667, 0.1184], ["N", 0.3333, 0.5, 0.1184], ["N", 0.5, 0.8333, 0.1184], ["N", 0.5, 0.3333, 0.1184], ["N", 0.6667, 0.6667, 0.1184], ["N", 0.8333, 1.0, 0.1184], ["N", 0.6667, 0.1667, 0.1184], ["N", 0.8333, 0.5, 0.1184], ["N", 0.0, 0.8333, 0.1184], ["N", 1.0, 0.3333, 0.1184], ["Ga", 0.1667, 0.6667, 0.1581], ["Ga", 0.3333, 1.0, 0.1581], ["Ga", 0.1667, 0.1667, 0.1581], ["Ga", 0.3333, 0.5, 0.1581], ["Ga", 0.5, 0.8333, 0.1581], ["Ga", 0.5, 0.3333, 0.1581], ["Ga", 0.6667, 0.6667, 0.1581], ["Ga", 0.8333, 1.0, 0.1581], ["Ga", 0.6667, 0.1667, 0.1581], ["Ga", 0.8333, 0.5, 0.1581], ["Ga", 0.0, 0.8333, 0.1581], ["Ga", 1.0, 0.3333, 0.1581], ["N", 0.0, 0.5, 0.1711], ["N", 0.1667, 0.8333, 0.1711], ["N", 0.0, 0.0, 0.1711], ["N", 0.1667, 0.3333, 0.1711], ["N", 0.3333, 0.6667, 0.1711], ["N", 0.3333, 0.1667, 0.1711], ["N", 0.5, 0.5, 0.1711], ["N", 0.6667, 0.8333, 0.1711], ["N", 0.5, 0.0, 0.1711], ["N", 0.6667, 0.3333, 0.1711], ["N", 0.8333, 0.6667, 0.1711], ["N", 0.8333, 0.1667, 0.1711], ["Ga", 0.0, 0.5, 0.2108], ["Ga", 0.1667, 0.8333, 0.2108], ["Ga", 0.0, 0.0, 0.2108], ["Ga", 0.1667, 0.3333, 0.2108], ["Ga", 0.3333, 0.6667, 0.2108], ["Ga", 0.3333, 0.1667, 0.2108], ["Ga", 0.5, 0.5, 0.2108], ["Ga", 0.6667, 0.8333, 0.2108], ["Ga", 0.5, 0.0, 0.2108], ["Ga", 0.6667, 0.3333, 0.2108], ["Ga", 0.8333, 0.6667, 0.2108], ["Ga", 0.8333, 0.1667, 0.2108], ["N", 0.1667, 0.6667, 0.2238], ["N", 0.3333, 1.0, 0.2238], ["N", 0.1667, 0.1667, 0.2238], ["N", 0.3333, 0.5, 0.2238], ["N", 0.5, 0.8333, 0.2238], ["N", 0.5, 0.3333, 0.2238], ["N", 0.6667, 0.6667, 0.2238], ["N", 0.8333, 1.0, 0.2238], ["N", 0.6667, 0.1667, 0.2238], ["N", 0.8333, 0.5, 0.2238], ["N", 0.0, 0.8333, 0.2238], ["N", 1.0, 0.3333, 0.2238], ["H", 0.3333, 1.0, 0.2445], ["H", 0.1667, 0.1667, 0.2445], ["H", 0.3333, 0.5, 0.2445], ["H", 0.5, 0.8333, 0.2445], ["H", 0.6667, 0.6667, 0.2445], ["H", 0.6667, 0.1667, 0.2445], ["H", 0.8333, 0.5, 0.2445], ["H", 0.0, 0.8333, 0.2445], ["H", 1.0, 0.3333, 0.2445], ["N", 0.7374, 0.0583, 0.8977], ["O", 0.781, 0.7127, 0.8355], ["B", 0.1529, 0.6373, 0.6488], ["B", 0.4511, 0.1424, 0.7115], ["B", 0.0034, 0.0873, 0.6863], ["O", 0.8181, 0.1723, 0.6082], ["O", 0.9785, 0.1156, 0.817], ["B", 0.5225, 0.7836, 0.615], ["O", 0.7805, 0.9261, 0.838], ["B", 0.0639, 0.7234, 0.7388], ["B", 0.8526, 0.5189, 0.963], ["O", 0.3268, 0.0907, 0.719], ["Mg", 0.0928, 0.1742, 0.6331], ["O", 0.1745, 0.5293, 0.6404], ["B", 0.0209, 0.3204, 0.8635], ["O", 0.2826, 0.4951, 0.9248], ["O", 0.7559, 0.0057, 0.7947], ["O", 0.8006, 0.7153, 0.9043], ["O", 0.8128, 0.375, 0.7654], ["B", 0.0519, 0.4891, 0.8236], ["O", 0.8766, 0.5973, 0.7853], ["B", 0.8456, 0.0212, 0.8166], ["B", 0.8763, 0.6486, 0.9016], ["B", 0.5054, 0.3426, 0.6068], ["O", 0.9633, 0.7165, 0.8601], ["O", 0.0114, 0.7279, 0.9129], ["B", 0.2725, 0.3863, 0.862], ["O", 0.6459, 0.8022, 0.8957], ["B", 0.9273, 0.7742, 0.839], ["O", 0.6742, 0.8769, 0.7517], ["N", 0.8766, 0.7472, 0.6069], ["N", 0.2393, 0.2425, 0.927], ["N", 0.3932, 0.3776, 0.8524], ["Mg", 0.1206, 0.0715, 0.8073], ["O", 0.6583, 0.4228, 0.7421], ["O", 0.9389, 0.2162, 0.7622], ["O", 0.5276, 0.8051, 0.7918], ["Mg", 0.6673, 0.3332, 0.6757], ["O", 0.9627, 0.1053, 0.6634], ["O", 0.2353, 0.7416, 0.921], ["O", 0.4033, 0.1361, 0.652], ["B", 0.7076, 0.7731, 0.7533], ["O", 0.5275, 0.4666, 0.9611], ["B", 0.3393, 0.8407, 0.6221], ["Mg", 0.6741, 0.576, 0.8001], ["O", 0.0396, 0.0657, 0.709], ["O", 0.136, 0.8614, 0.604], ["B", 0.4943, 0.7629, 0.8179], ["O", 0.5938, 0.5764, 0.8796], ["O", 0.4366, 0.0089, 0.8165], ["B", 0.0083, 0.1563, 0.7645], ["O", 0.2602, 0.4784, 0.7656], ["O", 0.4582, 0.4322, 0.6038], ["B", 0.1073, 0.4523, 0.6179], ["O", 0.6119, 0.3952, 0.922], ["O", 0.3224, 0.2048, 0.8152], ["Mg", 0.9995, 0.8303, 0.9452], ["B", 0.3753, 0.2457, 0.6588], ["B", 0.2, 0.4845, 0.7898], ["O", 0.6744, 0.644, 0.6379], ["O", 0.1793, 0.8791, 0.9645], ["O", 0.8427, 0.1087, 0.9635], ["O", 0.7485, 0.2628, 0.6486], ["O", 0.3941, 0.7804, 0.8301], ["B", 0.3653, 0.4881, 0.7838], ["Mg", 0.7707, 0.1919, 0.7831], ["O", 0.0447, 0.6042, 0.8319], ["O", 0.0262, 0.3825, 0.8391], ["B", 0.4689, 0.5079, 0.8677], ["O", 0.967, 0.579, 0.7421], ["O", 0.6488, 0.8466, 0.6034], ["B", 0.2894, 0.1852, 0.943], ["O", 0.9056, 0.7129, 0.6537], ["Mg", 0.8175, 0.6101, 0.7209], ["B", 0.4718, 0.4569, 0.6851], ["B", 0.0181, 0.869, 0.608], ["O", 0.0837, 0.098, 0.7666], ["B", 0.6591, 0.3151, 0.8215], ["B", 0.2459, 0.8657, 0.7707], ["B", 0.6772, 0.6989, 0.8938], ["O", 0.7273, 0.7668, 0.7819], ["O", 0.2983, 0.4877, 0.8084], ["O", 0.8043, 0.9333, 0.9302], ["B", 0.7834, 0.2207, 0.6284], ["O", 0.4998, 0.7146, 0.639], ["O", 0.4277, 0.9641, 0.965], ["B", 0.1265, 0.7053, 0.9052], ["Mg", 0.0557, 0.7244, 0.8019], ["B", 0.3703, 0.8741, 0.8145], ["B", 0.889, 0.5188, 0.7655], ["B", 0.4253, 0.3114, 0.83], ["B", 0.8135, 0.6994, 0.633], ["O", 0.8249, 0.5091, 0.8974], ["B", 0.5649, 0.6474, 0.6499], ["O", 0.5677, 0.7058, 0.8313], ["O", 0.9171, 0.2834, 0.881], ["N", 0.3996, 0.7867, 0.6026], ["O", 0.1302, 0.3438, 0.6089], ["O", 0.8646, 0.6501, 0.9643], ["B", 0.3192, 0.9854, 0.9611], ["O", 0.248, 0.9872, 0.7715], ["N", 0.1937, 0.3883, 0.9629], ["Mg", 0.1407, 0.0122, 0.7346], ["O", 0.2489, 0.7755, 0.6427], ["O", 0.0211, 0.488, 0.6049], ["O", 0.9603, 0.9708, 0.9641], ["O", 0.4231, 0.4201, 0.7096], ["N", 0.3409, 0.1291, 0.9609], ["B", 0.7092, 0.7868, 0.835], ["O", 0.2595, 0.8023, 0.7947], ["O", 0.1935, 0.769, 0.7501], ["O", 0.8179, 0.5259, 0.6855], ["B", 0.2793, 0.5294, 0.9527], ["O", 0.7093, 0.404, 0.9645], ["Mg", 0.5296, 0.4942, 0.7404], ["B", 0.6063, 0.4224, 0.9486], ["N", 0.5736, 0.3677, 0.8218], ["O", 0.7009, 0.6815, 0.7349], ["O", 0.0169, 0.8003, 0.7274], ["N", 0.1212, 0.6402, 0.8795], ["Mg", 0.2871, 0.6304, 0.8969], ["O", 0.2581, 0.2406, 0.6538], ["O", 0.7423, 0.2696, 0.8188], ["O", 0.5088, 0.5832, 0.6738], ["O", 0.3933, 0.1909, 0.6061], ["B", 0.6724, 0.327, 0.7566], ["O", 0.3521, 0.5272, 0.8726], ["B", 0.0473, 0.6529, 0.8588], ["B", 0.7293, 0.94, 0.9074], ["O", 0.1367, 0.3027, 0.8673], ["B", 0.869, 0.0126, 0.9523], ["O", 0.6364, 0.3637, 0.6055], ["O", 0.497, 0.3609, 0.669], ["O", 0.5746, 0.192, 0.7031], ["O", 0.0858, 0.4939, 0.7961], ["Mg", 0.423, 0.1349, 0.7913], ["B", 0.2286, 0.3553, 0.9366], ["B", 0.9204, 0.6138, 0.6679], ["O", 0.3553, 0.6544, 0.9639], ["O", 0.0401, 0.6048, 0.6648], ["O", 0.4055, 0.9872, 0.6175], ["O", 0.032, 0.0043, 0.6071], ["B", 0.6667, 0.871, 0.7811], ["O", 0.5828, 0.1996, 0.7666], ["O", 0.9564, 0.4915, 0.9646], ["B", 0.7155, 0.3855, 0.9067], ["B", 0.7862, 0.1976, 0.8936], ["B", 0.3953, 0.0986, 0.6262], ["O", 0.7092, 0.263, 0.9021], ["O", 0.0221, 0.8627, 0.8209], ["O", 0.4861, 0.4962, 0.7789]]}, "structure_after_r2scan": {"lattice_angstrom": [[9.567, 5.524, 0.0], [-9.567, 5.524, 0.0], [0.0, 0.0, 49.273]], "sites_fractional": [["Ga", 0.0025, 0.5005, 0.5694], ["Ga", 0.1604, 0.8343, 0.5681], ["Ga", 0.9998, 0.0028, 0.5689], ["Ga", 0.1646, 0.3381, 0.571], ["Ga", 0.3379, 0.674, 0.5705], ["Ga", 0.335, 0.1647, 0.5668], ["Ga", 0.4952, 0.4921, 0.5694], ["Ga", 0.6637, 0.8303, 0.5696], ["Ga", 0.4914, 0.9937, 0.5689], ["Ga", 0.6688, 0.3385, 0.5684], ["Ga", 0.835, 0.6739, 0.5716], ["Ga", 0.8307, 0.1666, 0.5697], ["N", 0.1688, 0.6702, 0.5569], ["N", 0.3309, 0.9973, 0.5553], ["N", 0.1692, 0.1724, 0.5577], ["N", 0.3321, 0.5028, 0.5576], ["N", 0.5026, 0.8382, 0.5552], ["N", 0.5, 0.3306, 0.554], ["N", 0.6628, 0.6612, 0.5572], ["N", 0.8314, 0.0003, 0.5574], ["N", 0.6616, 0.1645, 0.558], ["N", 0.837, 0.5051, 0.5574], ["N", 0.9972, 0.8372, 0.5544], ["N", 0.9964, 0.3299, 0.556], ["Ga", 0.1674, 0.6673, 0.5172], ["Ga", 0.3331, 0.9992, 0.516], ["Ga", 0.1668, 0.1679, 0.5171], ["Ga", 0.3332, 0.5005, 0.5175], ["Ga", 0.5005, 0.8339, 0.5164], ["Ga", 0.5004, 0.3337, 0.5157], ["Ga", 0.6666, 0.6655, 0.5175], ["Ga", 0.8328, 0.9997, 0.5172], ["Ga", 0.6657, 0.1662, 0.5172], ["Ga", 0.8345, 0.5019, 0.5174], ["Ga", 0.9991, 0.8333, 0.5162], ["Ga", 0.9997, 0.3329, 0.5168], ["N", 0.0, 0.5, 0.5037], ["N", 0.1667, 0.8333, 0.5037], ["N", 0.0, 0.0, 0.5037], ["N", 0.1667, 0.3333, 0.5037], ["N", 0.3333, 0.6667, 0.5037], ["N", 0.3333, 0.1667, 0.5037], ["N", 0.5, 0.5, 0.5037], ["N", 0.6667, 0.8333, 0.5037], ["N", 0.5, 0.0, 0.5037], ["N", 0.6667, 0.3333, 0.5037], ["N", 0.8333, 0.6667, 0.5037], ["N", 0.8333, 0.1667, 0.5037], ["Ga", 0.0, 0.5, 0.464], ["Ga", 0.1667, 0.8333, 0.464], ["Ga", 0.0, 0.0, 0.464], ["Ga", 0.1667, 0.3333, 0.464], ["Ga", 0.3333, 0.6667, 0.464], ["Ga", 0.3333, 0.1667, 0.464], ["Ga", 0.5, 0.5, 0.464], ["Ga", 0.6667, 0.8333, 0.464], ["Ga", 0.5, 0.0, 0.464], ["Ga", 0.6667, 0.3333, 0.464], ["Ga", 0.8333, 0.6667, 0.464], ["Ga", 0.8333, 0.1667, 0.464], ["N", 0.1667, 0.6667, 0.451], ["N", 0.3333, 1.0, 0.451], ["N", 0.1667, 0.1667, 0.451], ["N", 0.3333, 0.5, 0.451], ["N", 0.5, 0.8333, 0.451], ["N", 0.5, 0.3333, 0.451], ["N", 0.6667, 0.6667, 0.451], ["N", 0.8333, 1.0, 0.451], ["N", 0.6667, 0.1667, 0.451], ["N", 0.8333, 0.5, 0.451], ["N", 0.0, 0.8333, 0.451], ["N", 1.0, 0.3333, 0.451], ["Ga", 0.1667, 0.6667, 0.4113], ["Ga", 0.3333, 1.0, 0.4113], ["Ga", 0.1667, 0.1667, 0.4113], ["Ga", 0.3333, 0.5, 0.4113], ["Ga", 0.5, 0.8333, 0.4113], ["Ga", 0.5, 0.3333, 0.4113], ["Ga", 0.6667, 0.6667, 0.4113], ["Ga", 0.8333, 1.0, 0.4113], ["Ga", 0.6667, 0.1667, 0.4113], ["Ga", 0.8333, 0.5, 0.4113], ["Ga", 0.0, 0.8333, 0.4113], ["Ga", 1.0, 0.3333, 0.4113], ["N", 0.0, 0.5, 0.3983], ["N", 0.1667, 0.8333, 0.3983], ["N", 0.0, 0.0, 0.3983], ["N", 0.1667, 0.3333, 0.3983], ["N", 0.3333, 0.6667, 0.3983], ["N", 0.3333, 0.1667, 0.3983], ["N", 0.5, 0.5, 0.3983], ["N", 0.6667, 0.8333, 0.3983], ["N", 0.5, 0.0, 0.3983], ["N", 0.6667, 0.3333, 0.3983], ["N", 0.8333, 0.6667, 0.3983], ["N", 0.8333, 0.1667, 0.3983], ["Ga", 0.0, 0.5, 0.3586], ["Ga", 0.1667, 0.8333, 0.3586], ["Ga", 0.0, 0.0, 0.3586], ["Ga", 0.1667, 0.3333, 0.3586], ["Ga", 0.3333, 0.6667, 0.3586], ["Ga", 0.3333, 0.1667, 0.3586], ["Ga", 0.5, 0.5, 0.3586], ["Ga", 0.6667, 0.8333, 0.3586], ["Ga", 0.5, 0.0, 0.3586], ["Ga", 0.6667, 0.3333, 0.3586], ["Ga", 0.8333, 0.6667, 0.3586], ["Ga", 0.8333, 0.1667, 0.3586], ["N", 0.1667, 0.6667, 0.3456], ["N", 0.3333, 1.0, 0.3456], ["N", 0.1667, 0.1667, 0.3456], ["N", 0.3333, 0.5, 0.3456], ["N", 0.5, 0.8333, 0.3456], ["N", 0.5, 0.3333, 0.3456], ["N", 0.6667, 0.6667, 0.3456], ["N", 0.8333, 1.0, 0.3456], ["N", 0.6667, 0.1667, 0.3456], ["N", 0.8333, 0.5, 0.3456], ["N", 0.0, 0.8333, 0.3456], ["N", 1.0, 0.3333, 0.3456], ["H", 0.3333, 1.0, 0.3249], ["H", 0.1667, 0.1667, 0.3249], ["H", 0.3333, 0.5, 0.3249], ["H", 0.5, 0.8333, 0.3249], ["H", 0.6667, 0.6667, 0.3249], ["H", 0.6667, 0.1667, 0.3249], ["H", 0.8333, 0.5, 0.3249], ["H", 0.0, 0.8333, 0.3249], ["H", 1.0, 0.3333, 0.3249], ["Ga", 0.0016, 0.497, 0.0005], ["Ga", 0.1683, 0.8334, 0.0006], ["Ga", 0.0012, 0.0004, 0.0008], ["Ga", 0.1706, 0.337, 0.9982], ["Ga", 0.3364, 0.6652, 0.9996], ["Ga", 0.3343, 0.1636, 0.9989], ["Ga", 0.5007, 0.4935, 0.9976], ["Ga", 0.6682, 0.8342, 0.0062], ["Ga", 0.4951, 0.9989, 0.999], ["Ga", 0.6705, 0.3361, 0.0017], ["Ga", 0.838, 0.6682, 0.0019], ["Ga", 0.8382, 0.1625, 0.9982], ["N", 0.1687, 0.666, 0.0124], ["N", 0.3325, 0.0002, 0.0147], ["N", 0.1688, 0.1685, 0.0118], ["N", 0.3413, 0.5007, 0.0132], ["N", 0.5014, 0.8352, 0.0127], ["N", 0.5006, 0.3298, 0.0129], ["N", 0.6668, 0.6643, 0.0118], ["N", 0.8349, 0.9982, 0.0148], ["N", 0.6693, 0.1654, 0.0107], ["N", 0.8356, 0.501, 0.015], ["N", 0.002, 0.8344, 0.0137], ["N", 1.0, 0.3302, 0.0127], ["Ga", 0.1667, 0.6666, 0.0523], ["Ga", 0.333, 0.0007, 0.0531], ["Ga", 0.1679, 0.168, 0.0519], ["Ga", 0.3344, 0.4996, 0.0522], ["Ga", 0.4982, 0.8337, 0.053], ["Ga", 0.4992, 0.3324, 0.0524], ["Ga", 0.6659, 0.6641, 0.0529], ["Ga", 0.835, 0.0015, 0.0538], ["Ga", 0.6672, 0.1661, 0.0517], ["Ga", 0.834, 0.4999, 0.0536], ["Ga", 0.001, 0.834, 0.053], ["Ga", 0.0003, 0.3328, 0.0521], ["N", 0.0, 0.5, 0.0657], ["N", 0.1667, 0.8333, 0.0657], ["N", 0.0, 0.0, 0.0657], ["N", 0.1667, 0.3333, 0.0657], ["N", 0.3333, 0.6667, 0.0657], ["N", 0.3333, 0.1667, 0.0657], ["N", 0.5, 0.5, 0.0657], ["N", 0.6667, 0.8333, 0.0657], ["N", 0.5, 0.0, 0.0657], ["N", 0.6667, 0.3333, 0.0657], ["N", 0.8333, 0.6667, 0.0657], ["N", 0.8333, 0.1667, 0.0657], ["Ga", 0.0, 0.5, 0.1054], ["Ga", 0.1667, 0.8333, 0.1054], ["Ga", 0.0, 0.0, 0.1054], ["Ga", 0.1667, 0.3333, 0.1054], ["Ga", 0.3333, 0.6667, 0.1054], ["Ga", 0.3333, 0.1667, 0.1054], ["Ga", 0.5, 0.5, 0.1054], ["Ga", 0.6667, 0.8333, 0.1054], ["Ga", 0.5, 0.0, 0.1054], ["Ga", 0.6667, 0.3333, 0.1054], ["Ga", 0.8333, 0.6667, 0.1054], ["Ga", 0.8333, 0.1667, 0.1054], ["N", 0.1667, 0.6667, 0.1184], ["N", 0.3333, 1.0, 0.1184], ["N", 0.1667, 0.1667, 0.1184], ["N", 0.3333, 0.5, 0.1184], ["N", 0.5, 0.8333, 0.1184], ["N", 0.5, 0.3333, 0.1184], ["N", 0.6667, 0.6667, 0.1184], ["N", 0.8333, 1.0, 0.1184], ["N", 0.6667, 0.1667, 0.1184], ["N", 0.8333, 0.5, 0.1184], ["N", 0.0, 0.8333, 0.1184], ["N", 1.0, 0.3333, 0.1184], ["Ga", 0.1667, 0.6667, 0.1581], ["Ga", 0.3333, 1.0, 0.1581], ["Ga", 0.1667, 0.1667, 0.1581], ["Ga", 0.3333, 0.5, 0.1581], ["Ga", 0.5, 0.8333, 0.1581], ["Ga", 0.5, 0.3333, 0.1581], ["Ga", 0.6667, 0.6667, 0.1581], ["Ga", 0.8333, 1.0, 0.1581], ["Ga", 0.6667, 0.1667, 0.1581], ["Ga", 0.8333, 0.5, 0.1581], ["Ga", 0.0, 0.8333, 0.1581], ["Ga", 1.0, 0.3333, 0.1581], ["N", 0.0, 0.5, 0.1711], ["N", 0.1667, 0.8333, 0.1711], ["N", 0.0, 0.0, 0.1711], ["N", 0.1667, 0.3333, 0.1711], ["N", 0.3333, 0.6667, 0.1711], ["N", 0.3333, 0.1667, 0.1711], ["N", 0.5, 0.5, 0.1711], ["N", 0.6667, 0.8333, 0.1711], ["N", 0.5, 0.0, 0.1711], ["N", 0.6667, 0.3333, 0.1711], ["N", 0.8333, 0.6667, 0.1711], ["N", 0.8333, 0.1667, 0.1711], ["Ga", 0.0, 0.5, 0.2108], ["Ga", 0.1667, 0.8333, 0.2108], ["Ga", 0.0, 0.0, 0.2108], ["Ga", 0.1667, 0.3333, 0.2108], ["Ga", 0.3333, 0.6667, 0.2108], ["Ga", 0.3333, 0.1667, 0.2108], ["Ga", 0.5, 0.5, 0.2108], ["Ga", 0.6667, 0.8333, 0.2108], ["Ga", 0.5, 0.0, 0.2108], ["Ga", 0.6667, 0.3333, 0.2108], ["Ga", 0.8333, 0.6667, 0.2108], ["Ga", 0.8333, 0.1667, 0.2108], ["N", 0.1667, 0.6667, 0.2238], ["N", 0.3333, 1.0, 0.2238], ["N", 0.1667, 0.1667, 0.2238], ["N", 0.3333, 0.5, 0.2238], ["N", 0.5, 0.8333, 0.2238], ["N", 0.5, 0.3333, 0.2238], ["N", 0.6667, 0.6667, 0.2238], ["N", 0.8333, 1.0, 0.2238], ["N", 0.6667, 0.1667, 0.2238], ["N", 0.8333, 0.5, 0.2238], ["N", 0.0, 0.8333, 0.2238], ["N", 1.0, 0.3333, 0.2238], ["H", 0.3333, 1.0, 0.2445], ["H", 0.1667, 0.1667, 0.2445], ["H", 0.3333, 0.5, 0.2445], ["H", 0.5, 0.8333, 0.2445], ["H", 0.6667, 0.6667, 0.2445], ["H", 0.6667, 0.1667, 0.2445], ["H", 0.8333, 0.5, 0.2445], ["H", 0.0, 0.8333, 0.2445], ["H", 1.0, 0.3333, 0.2445], ["N", 0.7403, 0.0608, 0.8974], ["O", 0.774, 0.7046, 0.8331], ["B", 0.1499, 0.6234, 0.6504], ["B", 0.4425, 0.1204, 0.7131], ["B", 0.0018, 0.1228, 0.6844], ["O", 0.8185, 0.1609, 0.6077], ["O", 0.9692, 0.0905, 0.805], ["B", 0.5105, 0.7286, 0.6181], ["O", 0.7912, 0.9251, 0.8328], ["B", 0.0259, 0.7502, 0.7435], ["B", 0.8515, 0.5218, 0.9625], ["O", 0.3185, 0.0768, 0.7197], ["Mg", 0.0927, 0.1698, 0.6321], ["O", 0.1662, 0.511, 0.6429], ["B", 0.0198, 0.3189, 0.8637], ["O", 0.27, 0.4958, 0.9242], ["O", 0.7326, 0.9966, 0.7912], ["O", 0.7993, 0.7145, 0.9054], ["O", 0.8037, 0.3762, 0.7568], ["B", 0.0256, 0.464, 0.8239], ["O", 0.8397, 0.5709, 0.7845], ["B", 0.8309, 0.0058, 0.8097], ["B", 0.8756, 0.6485, 0.9022], ["B", 0.5053, 0.3202, 0.6067], ["O", 0.9541, 0.7114, 0.8596], ["O", 0.0124, 0.7314, 0.9122], ["B", 0.2761, 0.3937, 0.8628], ["O", 0.6497, 0.8051, 0.895], ["B", 0.9204, 0.7606, 0.8364], ["O", 0.6316, 0.8574, 0.7497], ["N", 0.8911, 0.741, 0.6069], ["N", 0.2377, 0.2473, 0.927], ["N", 0.3939, 0.3821, 0.8527], ["Mg", 0.1338, 0.0509, 0.8024], ["O", 0.6298, 0.4111, 0.7376], ["O", 0.9517, 0.2332, 0.7699], ["O", 0.5043, 0.7933, 0.792], ["Mg", 0.6674, 0.3058, 0.6776], ["O", 0.9643, 0.1422, 0.6611], ["O", 0.2408, 0.7532, 0.9188], ["O", 0.3908, 0.0826, 0.6484], ["B", 0.6717, 0.7585, 0.7508], ["O", 0.524, 0.4662, 0.9611], ["B", 0.3382, 0.801, 0.6214], ["Mg", 0.6574, 0.5695, 0.7972], ["O", 0.0384, 0.1008, 0.7068], ["O", 0.1504, 0.8819, 0.6035], ["B", 0.4894, 0.7665, 0.8191], ["O", 0.5986, 0.5798, 0.879], ["O", 0.4559, 0.0234, 0.8171], ["B", 0.0101, 0.1612, 0.7773], ["O", 0.2528, 0.5016, 0.7646], ["O", 0.4472, 0.4008, 0.6032], ["B", 0.1117, 0.4481, 0.6187], ["O", 0.607, 0.3935, 0.922], ["O", 0.3155, 0.1979, 0.8178], ["Mg", 0.9935, 0.8339, 0.9431], ["B", 0.3621, 0.1904, 0.6569], ["B", 0.1854, 0.4858, 0.7891], ["O", 0.6818, 0.6078, 0.6341], ["O", 0.1747, 0.8807, 0.9638], ["O", 0.8379, 0.107, 0.9635], ["O", 0.7397, 0.2365, 0.649], ["O", 0.403, 0.7955, 0.8335], ["B", 0.3484, 0.4884, 0.7823], ["Mg", 0.769, 0.2033, 0.78], ["O", 0.0013, 0.566, 0.8339], ["O", 0.0185, 0.3563, 0.8369], ["B", 0.4721, 0.5134, 0.8672], ["O", 0.9287, 0.6054, 0.7394], ["O", 0.6354, 0.805, 0.6057], ["B", 0.2872, 0.1884, 0.9426], ["O", 0.9102, 0.7025, 0.654], ["Mg", 0.7734, 0.5938, 0.7161], ["B", 0.4646, 0.409, 0.6838], ["B", 0.0243, 0.872, 0.608], ["O", 0.1073, 0.133, 0.7671], ["B", 0.6631, 0.3301, 0.8191], ["B", 0.2229, 0.8749, 0.7793], ["B", 0.6793, 0.701, 0.8935], ["O", 0.7039, 0.7587, 0.7789], ["O", 0.2769, 0.4732, 0.8072], ["O", 0.8083, 0.9356, 0.9298], ["B", 0.7813, 0.2004, 0.6289], ["O", 0.5028, 0.6634, 0.6423], ["O", 0.4229, 0.9629, 0.965], ["B", 0.1283, 0.7103, 0.9037], ["Mg", 0.034, 0.6751, 0.8], ["B", 0.3771, 0.8887, 0.8177], ["B", 0.8579, 0.5173, 0.7613], ["B", 0.4193, 0.3088, 0.8307], ["B", 0.8239, 0.6814, 0.632], ["O", 0.8248, 0.5087, 0.8993], ["B", 0.5817, 0.6064, 0.6506], ["O", 0.5671, 0.7109, 0.831], ["O", 0.916, 0.2911, 0.8809], ["N", 0.3801, 0.7161, 0.6073], ["O", 0.1345, 0.3409, 0.6087], ["O", 0.8647, 0.6535, 0.9641], ["B", 0.3157, 0.9853, 0.9602], ["O", 0.2556, 0.0059, 0.7762], ["N", 0.1864, 0.3895, 0.9626], ["Mg", 0.1385, 0.0526, 0.7336], ["O", 0.245, 0.7606, 0.6421], ["O", 0.0314, 0.4907, 0.6052], ["O", 0.961, 0.9737, 0.9642], ["O", 0.3913, 0.3769, 0.7059], ["N", 0.3402, 0.131, 0.9602], ["B", 0.7094, 0.7839, 0.8324], ["O", 0.2541, 0.8146, 0.8011], ["O", 0.119, 0.7633, 0.7642], ["O", 0.809, 0.5063, 0.6839], ["B", 0.2686, 0.5304, 0.9519], ["O", 0.7081, 0.4076, 0.9644], ["Mg", 0.4908, 0.4744, 0.7374], ["B", 0.6027, 0.4223, 0.9483], ["N", 0.5649, 0.3661, 0.8199], ["O", 0.6621, 0.6663, 0.732], ["O", 0.0169, 0.8452, 0.7297], ["N", 0.1141, 0.6365, 0.8788], ["Mg", 0.2873, 0.6382, 0.8948], ["O", 0.2459, 0.1865, 0.6513], ["O", 0.7553, 0.297, 0.8146], ["O", 0.554, 0.5457, 0.6756], ["O", 0.404, 0.1658, 0.6039], ["B", 0.6569, 0.3218, 0.7519], ["O", 0.358, 0.5364, 0.8725], ["B", 0.0283, 0.6378, 0.859], ["B", 0.7325, 0.9433, 0.9066], ["O", 0.1405, 0.3137, 0.8695], ["B", 0.8678, 0.0133, 0.952], ["O", 0.6397, 0.3527, 0.6051], ["O", 0.4809, 0.3065, 0.6679], ["O", 0.5658, 0.1652, 0.7046], ["O", 0.0724, 0.4969, 0.7969], ["Mg", 0.4343, 0.1489, 0.7934], ["B", 0.2212, 0.3574, 0.936], ["B", 0.9186, 0.5992, 0.6684], ["O", 0.3467, 0.6554, 0.9633], ["O", 0.0408, 0.5953, 0.6669], ["O", 0.4092, 0.9497, 0.6113], ["O", 0.022, 0.9998, 0.6069], ["B", 0.6368, 0.8589, 0.7788], ["O", 0.5767, 0.201, 0.7649], ["O", 0.9543, 0.4933, 0.9645], ["B", 0.7135, 0.3835, 0.9073], ["B", 0.7873, 0.1992, 0.8938], ["B", 0.3923, 0.0588, 0.6221], ["O", 0.7072, 0.2615, 0.9032], ["O", 0.0139, 0.8366, 0.8173], ["O", 0.4653, 0.4892, 0.7765]]}, "definitions": "The barrier for holes is the channel's valence edge less the insulator's, and that for electrons is the insulator's conduction edge less the channel's. By our own rule, the glass's valence edge passes over one filled level for every 20 anions, which in oxides usually puts it 0.2 to 0.7 eV under the highest, and with nitrogen can put it further. Its conduction edge passes over up to as many empty levels that are spread over fewer than ten atoms.", "run_times": ["r²SCAN and HSE06 on the channel's crystal (4 atoms): 11 s on 16 vCPUs (Intel Xeon).", "melt, quench and vibrations of the glass with PET-MAD, 6 runs (140 atoms): 2,508 to 3,139 s each on 4 vCPUs (AMD EPYC).", "r²SCAN relaxation of the glass in the DFT code, 6 runs (140 atoms): 161 to 711 s each on 16 vCPUs (AMD EPYC, Intel Xeon).", "levels of the glass in the DFT code, once with HSE06 and twice with dielectric-dependent PBE0, 6 runs (140 atoms): 285 to 620 s each on 16 vCPUs (AMD EPYC, Intel Xeon).", "melt and quench of the insulator on the channel with PET-MAD, 10 runs (319 atoms): 1,240 to 3,210 s each on 16 vCPUs (AMD EPYC, Intel Xeon).", "r²SCAN relaxation of the stack in the DFT code, 10 runs (409 atoms): 488 to 840 s each on 16 vCPUs (AMD EPYC)."]}